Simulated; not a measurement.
{"formula": "NiPtSbO6", "space_group": "P4_2nm", "property": "magnetic ground state among collinear orders", "method": {"name": "r²SCAN+U (U = 2.4 eV on Ni)", "program": "dft", "known_error": "On oxides and halides with a U in our tests, it told rightly whether a magnet has a net moment or is an antiferromagnet in 158 of 184, missed measured ordered moments by 0.3 μB on average, and gave an order to 10 of 11 that really have none. Its competing phases and elements may have used one too. Put on one zero, their energies agreed within 0.13 meV per atom in nine of ten, but about one magnetic run in fifty ended in another state."}, "notes": ["The moments are spins alone, and a site's is that within a sphere whose radius is about 0.4 of its atom's shortest bond.", "A label such as O1 counts that element's sites, in the structure's order.", "The values with spin–orbit coupling rest on a further run, with no atom moved and the spins started along c. All the others leave it out."], "caution": "Some of these results are doubtful; see the notes after them.", "values": {"magnetic_order": "ferromagnetic", "kind_of_order_is_decided_in_this_method": true, "net_moment_μB_per_formula_unit": 3.0, "magnetisation_T": 0.36, "site_moments_μB": {"Ni": 1.75, "Pt": 0.3, "O1": 0.11, "O2": 0.13, "O3": 0.15}, "spin_polarisation_at_fermi_level_percent": -82, "whole_band_gap_of_the_insulating_spin_eV": 1.77, "with_spin_orbit": {"sizes_of_spin_moments_μB": {"Ni": 1.73, "Pt": 0.25, "O": 0.11}, "net_spin_moment_μB_per_formula_unit": 2.81}, "without_it_on_the_same_k_points": {"sizes_of_spin_moments_μB": {"Ni": 1.75, "Pt": 0.3, "O": 0.13}, "net_spin_moment_μB_per_formula_unit": 3.0}, "list_of_orders": [{"order": "parallel spins", "energy_meV_per_magnetic_atom": 0}, {"order": "spins opposed in none of the Ni–Ni pairs at 4.59 Å and half at 5.68 Å", "energy_meV_per_magnetic_atom": 7.8}, {"order": "spins opposed in all of the Ni–Ni pairs at 4.59 Å and half at 5.68 Å", "energy_meV_per_magnetic_atom": 10.4}, {"order": "spins opposed in none of the Ni–Ni pairs at 4.59 Å and all at 5.68 Å", "energy_meV_per_magnetic_atom": 12.6}]}, "structure": {"cell": {"a": 4.59, "c": 9.316}, "sites": [["Ni", "2a", 0, 0, 0], ["Pt", "2a", 0, 0, 0.3346], ["Sb", "2a", 0, 0, 0.6686], ["O", "4c", 0.1913, 0.1913, 0.5005], ["O", "4c", 0.1936, 0.1936, 0.1694], ["O", "4c", 0.198, 0.198, 0.8333]], "relaxed_in": "r²SCAN+U (U = 2.4 eV on Ni)", "starting_structure": "a calculated one from the Alexandria database"}, "ground_state": {"method": "r²SCAN+U", "program": "dft", "energy_above_hull_meV_per_atom": 30}, "notes_on_the_results": {"notes": ["By their coarse meshes of k-points, the list's energies can be several meV off.", "The polarisation is averaged over about 0.1 eV, and is negative since it favours the minority spin.", "This is the lowest state found from 16 collinear starts. The list's distances and energies, per Ni, are from rougher runs with fewer k-points, on the structure relaxed from parallel spins. With the two compared states relaxed and with the full k-points, the best other state of short period (spins opposed in none of the pairs at 4.59 Å and all at 5.68 Å) lies 10.6 meV per Ni higher. An order that turns over less often, as with two layers up and two down, or unevenly, as with one spin in four, lies closer to parallel spins, at +7.8 meV per Ni in the rougher runs, but isn't counted as the best other state. At least one more order whose period is longer than the shortest in its direction lies closer too, and isn't counted either. The list leaves out further states, from +19.5 up.", "The electrons with a U may settle in several states, and this is the lowest that a search found in this cell.", "It is a half-metal, with its gap in the majority spin. The polarisation's average reaches an edge of that gap, so the polarisation isn't a half-metal's 100% in the other spin, and the crystal may only be near one.", "The crystal comes out as a metal with its U, which suits insulators: a U favours moments, and an order of charges or orbitals that would open a gap can be missed."]}}